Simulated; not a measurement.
{"title": "Selective deposition: Hf(NMe₂)₄ [tetrakis(dimethylamido)hafnium] on a layer of the inhibitor Si(nBu)(OH)₃ [butyltrihydroxysilane] on amorphous Si₃N₄ with 4.3 NH₂ and 4.3 NH per nm²", "layer": {"each_molecule_binds_by": "Si(nBu)(OH)₃ + NH₂* → SiC₄H₁₁O₃* + NH₃", "molecules_in_the_full_cell": 4, "molecules_per_nm2": 3.4, "note": "The layer is taken as given here, whether or not it would form and last at a process's temperature."}, "notation": "A star marks what is bound to the surface, and an inhibitor's group is written as its formula in square brackets.", "series": [{"series": "Selective deposition: Hf(NMe₂)₄ [tetrakis(dimethylamido)hafnium] on a layer of Si(nBu)(OH)₃ [butyltrihydroxysilane] on each surface", "what_changes": "the surface"}, {"series": "Selective deposition: each precursor on a layer of Si(nBu)(OH)₃ [butyltrihydroxysilane] on amorphous Si₃N₄ with 4.3 NH₂ and 4.3 NH per nm²", "what_changes": "the precursor"}, {"series": "Selective deposition: Hf(NMe₂)₄ [tetrakis(dimethylamido)hafnium] on a layer of each inhibitor on amorphous Si₃N₄ with 4.3 NH₂ and 4.3 NH per nm²", "what_changes": "the inhibitor"}], "method": {"slab": "The slab was cut from a glass that learned NEP potentials quenched from the melt, and that r²SCAN+rVV10 relaxed to zero stress. Its lower part is held, and the cut bonds there are capped with H. The learned PET-MAD-S 1.6 annealed both the glass and the slab's top, and r²SCAN+rVV10 then chose among several forms. Learned potentials proposed the layer's packing. For this record DFT relaxed all but the 39 held atoms of the slab's 169 (Si₃₅C₁₆H₆₄N₄₂O₁₂), in a periodic cell of 10.73 by 10.87 Å at 87° (1.16 nm²) that is 32.5 Å high. Those atoms and that height are the full layer's.", "dft": "Plane-wave PAW DFT, with a cutoff of 540 eV (around which the plane waves fade out), the Γ point alone, Gaussian smearing of 0.01 eV and a dipole correction. Each gas is one molecule in a box, at the same cutoff. Structures were converged on r²SCAN+rVV10's own forces, to 0.05 eV/Å, or at worst 0.1, unless a doubt says otherwise, by our optimiser, in which a learned potential only chooses the next point. Each energy is then a single point with a search for lower electronic states, magnetic ones included. The values in HSE06-D3(BJ), optB88-vdW, rev-vdW-DF2 and ωB97M-V are such single points on r²SCAN+rVV10's structures, and not those methods' own minima or saddles.", "search": "The structures were proposed by the potential PET-MAD (PET-MAD-S 1.6, learned from r²SCAN without spin), with D3(BJ) added. For binding, the whole precursor was dropped on the layer from up to 28 starts, and the lowest were briefly annealed with the layer. A reaction's own start counts as bound too, unless the potential's way in to it has a hump that would hinder it. A lower start behind such a hump is noted, or listed as a reaction if it binds by over 1.8 eV. Each search's energies count from the lowest, in DFT, of a few forms of the layer alone, among them any lower one that it had itself made. These reactions were searched, unless a note says otherwise: the sort that is fastest on the clean face and up to two others, at the roomiest places that the layer leaves, and the likeliest of a few sorts of attack on the inhibitor. For each, the precursor was lowered into the layer from up to 28 starts, held with its bonds half made, and annealed. The lowest structures were climbed to saddles, or scanned along those bonds. Where the top was low, the precursor was also drawn back out by stages, to look for a higher point on its way in. DFT then converged the best path's top and its products, but didn't follow the path between them. A saddle has a negative curvature in DFT along the reacting bonds, and may have soft unstable motions besides. Where none was reached, the top is a structure that springs held, without the springs' energy, which can lie above or below the true saddle. Where the way in has a top too, the values are for the one whose free energy at 500 K is estimated to be higher, and each rate takes whichever is higher by its own method and temperature. One search or more was repeated with springs that keep the face's reacting atoms or the attacked inhibitor in place, as its first path had strayed. That can also bar a real path, such as one that pulls an atom out of the face. A second learned potential also annealed some of the best structures, and its structure is used where DFT found that clearly lower. Where that had lowered a saddle much, its products were also relaxed from there, and are given if they're clearly lower. A lower pose or path, or another reaction altogether, may exist.", "states": "All of these are r²SCAN+rVV10's, unless a key names another method. An atom's number is its place in the cell, and a bonded neighbour is any atom within about 1.3 times the sum of the covalent radii, which at a saddle can be a mere contact. Energies count from the surface before the step, with any arriving gas far away. A slab's gap and edges are those of the whole thin slab at its k-points, surface states and underside included, so they aren't the material's own. The dipole is the whole cell's, and is positive where its positive end is on top. The room above a site is the mean distance to the inhibitors' nearest heavy atom from points 1.5, 3 and 4.5 Å above it, each counted up to 6 Å. Positions are those of the precursor and the atoms that hold it, with the vacuum along +z.", "rates": "Rates are by transition-state theory, from each named method's energies on r²SCAN+rVV10's structures, with a value for each temperature. The spread is the range of the methods' logarithms. rev-vdW-DF2 and optB88-vdW are close kin, so their agreement shows little. Gases are ideal, with their translation, rigid rotation, symmetry number and spin. Calculated vibrations are r²SCAN+rVV10's harmonic ones, of the whole molecule and of the surface's light atoms that it engages. A small imaginary one counts as real, and any under 50 cm⁻¹ is raised to that. Estimated vibrations come from a rule of ours, which turns a gas's rigid motions into soft vibrations and is fitted to calculated ones, so their prefactors are only typical ones. On 919 calculated states, most of them outside that fit, it misses the free energy's thermal part by 12% on average (about 13-fold in a rate at 280 °C), and by far more with bulky ligands, so it's shifted to match a like calculated state where there is one. For a bulky precursor that is bonded or reacting on an insulator's layer, that shift instead comes from fits of ours to how tightly its structure is held, made on about 4,000 calculated states. With each face left out in turn, they miss those states' thermal part by 5% on average (about threefold in a rate at 250 °C). They're less sure in the most crowded states, and at a top that is no saddle. Every site is taken to cover 0.2 nm², to match the calculated one, to ignore its neighbours and to trap each molecule that strikes it while it's empty. Desorption follows from that by detailed balance. “At once” marks a constant over kT/h, about 10¹³ s⁻¹, where this theory fails and no spread is given. A reaction's rate is how fast an unreacted site is converted for good, if that were its only reaction. A product can fall back until its by-product leaves, or until a further step uses it up, which is assumed to take a second. Only the time that a site spends unreacted is counted, so a rate can exceed that step's. The rate includes the wait for a molecule, so it can't exceed the collisions, and methods that all reach that limit may still differ on the barrier. Tunnelling, other conformers and a weakly bound molecule's free gliding are left out, so the spread isn't the whole error. These are single steps on an ideal face, and not rates of growth."}, "known_errors": ["This method's transition states missed our check against measurements: r²SCAN+rVV10 put 18 of 19, mostly of small molecules on silicon and metals, lower against the gas than experiments do, and was off by 0.38 eV on average (76% of their mean size, or 3.7 decades in a rate at 250 °C), and rev-vdW-DF2 by 0.30 eV (59%). A second check judged r²SCAN+rVV10's mean errors by pass marks that we fixed beforehand. Its measurements are mostly of small molecules, and its desorptions mostly of weakly bound ones, near 200 K. The 55 free-energy barriers to desorption from metals were 22% off, mostly too high, which passes, but is no better than guessing one value for all (rev-vdW-DF2 was 30% off, mostly too low, and misses). Without Au and Ag r²SCAN+rVV10's error is 32%, which would miss. The 31 on bare oxides and graphite were 18% off, which passes (rev-vdW-DF2 was 29% off, and misses). The 20 prefactors of desorption were 1.5 decades off, mostly too high, which only just passes, but is no better than guessing one value for all. The 16 free-energy barriers to a first reaction on metals were 26% off, mostly too low, which misses (rev-vdW-DF2 was 26% off, mostly too low, and misses). The 14 free-energy barriers to a layer's decomposition on metals were 51% off, mostly too high, which misses, and is no better than guessing one value for all (rev-vdW-DF2 was 50% off, and misses). The worst was four times too high, in a perfect layer that left its fragments no free site, and 3 more layers gave no value. The 10 chances that a precursor reacts at a collision were 4.2 decades off, too high in 8, which misses, and is no better than guessing one value for all (rev-vdW-DF2 was 4.0 decades off, too high in 8, and misses). About half of those references are our estimates from the dose that saturates a face, whereas the calculation is for its best site. The 12 chances that H₂ or CH₄ reacts at a collision with a metal were 1.6 decades off, too high in 12, which passes (rev-vdW-DF2 was 1.0 decades off, too high in 10, and passes). The 43 full layers' densities were 27% off, which misses. On metals the outcome was right for 42 of 43 molecules that react on heating, and 18 of 27 that leave whole, which misses. Another 5 of its slowest cases hadn't ended. No rate was checked for a precursor of Mo, Ru or Hf, on a native oxide, or for any precursor on a layer.", "The layer is one packing in a small periodic cell, on an ideal slab, and a missing molecule repeats in every cell. A real layer has a range of gaps, and boundaries and dirt, and can spread aside to make room. A co-reactant can also change it, as by hydrolysing a silane's remaining ligands. So these numbers don't say whether a real film grows. No barrier in a layer has been checked against a measurement.", "Forty cases on layers were searched again, from another seed and with twice the effort. In r²SCAN+rVV10, 76 bound states moved by 0.06 eV on average (5% of the binding), and three were lower by 0.2 to 0.9 eV. 126 reactions' tops moved by 0.15 eV (13% of their mean distance from the gas's level): 12 were lower by 0.2 to 1.3 eV, and 14 higher by 0.2 to 1.0. So the fastest rate at 250 °C moved over a hundredfold on 17 of 75 faces. Both searches share their potentials and their rules for sites, and can miss the same path.", "Outside the rates, energies are electronic ones, extrapolated to no smearing, with no zero-point, thermal or entropy terms and no spin–orbit coupling. They hold for this slab and coverage, and the slab's size wasn't varied for this case.", "These are calculated steps on ideal slabs, and no forecast of whether or where a film grows, even where the methods agree. A rule that we built on such steps called 22 of 50 published cases of selective deposition rightly (44%), where always saying “no selectivity” gets 25.", "The Si₃N₄ slab isn't in its lowest form. The values here count from the slab as it was prepared, unless they say otherwise."], "doubts": ["This is one patch of 1.2 nm² of one glass, whose sites differ from each other and from other patches'. Its top has tetrahedra that share an edge, which may be unusually reactive."], "on_the_full_layer": {"the_layer_alone": {"room_above_the_roomiest_site_Å": 2.4, "gap_eV": {"r²SCAN+rVV10": 4.13, "HSE06-D3(BJ)": 5.06}, "band_edges_from_the_vacuum_eV": {"r²SCAN+rVV10": {"highest_filled": -5.87, "lowest_empty": -1.74}, "HSE06-D3(BJ)": {"highest_filled": -6.52, "lowest_empty": -1.46}}, "dipole_e_Å": -0.4}, "binding": {"value": {"quantity": "adsorption energy of the whole precursor, which is negative where it binds", "eV": {"r²SCAN+rVV10": -0.8, "HSE06-D3(BJ)": -0.78, "optB88-vdW": -1.08, "rev-vdW-DF2": -0.67, "ωB97M-V": -0.93}, "agreement": "The slab's 5 methods with dispersion agree on the sign, and span 0.41 eV, or 51% of r²SCAN+rVV10's value."}, "held_by": "no bond or hydrogen bond, going by distances", "shortest_distances_Å": {"its Hf to an inhibitor's H": 2.98}, "height_of_its_Hf_above_the_undisturbed_layer's_highest_heavy_atom_Å": 1.5, "bader_charge_of_the_bound_molecule_e": 0.02}, "reactions": [{"sort": "exchange of its NMe₂ with the face's N–H", "equation": "N–H* + Hf(NMe₂)₄ → N–Hf(NMe₂)₃* + HNMe₂"}, {"sort": "an attack at the inhibitor's own O–H", "equation": "[C₄H₁₀O₃Si]H* + Hf(NMe₂)₄ → [C₄H₁₀O₃Si]Hf(NMe₂)₃* + HNMe₂", "outcome": "DFT converged a saddle, which in the learned potential leads from the whole precursor to the products. On the way in between the inhibitors, the potential found no hump that lay above both its own top of the reaction and a level 1.1 eV under the gas.", "values": [{"quantity": "energy of the saddle, from the layer and the gas apart", "eV": {"r²SCAN+rVV10": -0.3, "HSE06-D3(BJ)": -0.07, "optB88-vdW": -0.43, "rev-vdW-DF2": 0.04, "ωB97M-V": -0.4}, "agreement": "The slab's 5 methods with dispersion disagree on the sign, and span 0.47 eV, or 157% of r²SCAN+rVV10's value."}, {"quantity": "barrier, from the bound precursor to the saddle", "eV": {"r²SCAN+rVV10": 0.5, "HSE06-D3(BJ)": 0.71, "optB88-vdW": 0.65, "rev-vdW-DF2": 0.7, "ωB97M-V": 0.53}, "agreement": "The slab's 5 methods with dispersion span 0.21 eV, or 42% of r²SCAN+rVV10's value."}, {"quantity": "reaction energy with all the products on the surface, from the layer and the gas apart", "eV": {"r²SCAN+rVV10": -1.3, "HSE06-D3(BJ)": -1.02, "optB88-vdW": -1.36, "rev-vdW-DF2": -0.82, "ωB97M-V": -1.62}, "agreement": "The slab's 5 methods with dispersion agree on the sign, and span 0.80 eV, or 62% of r²SCAN+rVV10's value."}, {"quantity": "reaction energy with its last product in the gas, from the layer and the gas apart", "eV": {"r²SCAN+rVV10": -1.02, "HSE06-D3(BJ)": -0.95, "optB88-vdW": -1.13, "rev-vdW-DF2": -0.74, "ωB97M-V": -1.24}, "agreement": "The slab's 5 methods with dispersion agree on the sign, and span 0.50 eV, or 49% of r²SCAN+rVV10's value."}], "states": [{"state": "the reaction's top", "energy_eV": -0.3, "lengths_Å": {"H150–N172": 1.32, "Hf170–O149": 2.94, "O149–H150": 1.19, "Hf170–N172": 2.14}, "height_of_its_Hf_above_the_undisturbed_layer's_highest_heavy_atom_Å": -0.6, "bonded_neighbours_Å": {"O149": "H150 1.19, Si132 1.61", "H150": "O149 1.19, N172 1.32", "Hf170": "N181 2.02, N190 2.02, N199 2.03, N172 2.14, C182 2.75, C171 2.81", "N172": "H150 1.32, C173 1.46, C171 1.47, Hf170 2.14"}, "bader_charges_e": {"O149": -1.53, "H150": 0.56, "Hf170": 2.42, "N172": -1.25}, "gap_eV": {"r²SCAN+rVV10": 3.76, "HSE06-D3(BJ)": 4.64}, "dipole_e_Å": 0.12}, {"state": "the products on the surface", "energy_eV": -1.3, "lengths_Å": {"H150–N172": 1.01, "Hf170–O149": 2.11, "O149–H150": 2.41, "Hf170–N172": 2.34}, "height_of_its_Hf_above_the_undisturbed_layer's_highest_heavy_atom_Å": -1.3, "bonded_neighbours_Å": {"O149": "Si132 1.60, Hf170 2.11", "H150": "N172 1.01", "Hf170": "N199 2.04, N181 2.04, N190 2.10, N172 2.34, O149 2.11", "N172": "H150 1.01, C173 1.47, C171 1.47, Hf170 2.34"}, "bader_charges_e": {"O149": -1.56, "H150": 0.4, "Hf170": 2.5, "N172": -1.12}, "gap_eV": {"r²SCAN+rVV10": 3.2, "HSE06-D3(BJ)": 4.09}, "dipole_e_Å": -0.27}, {"state": "the surface without what leaves", "energy_eV": -1.02, "lengths_Å": {"Hf170–O149": 1.98}, "height_of_its_Hf_above_the_undisturbed_layer's_highest_heavy_atom_Å": -1.7, "bonded_neighbours_Å": {"O149": "Si132 1.61, Hf170 1.98", "Hf170": "O149 1.98, N181 2.01, N190 2.02, N199 2.04"}, "bader_charges_e": {"O149": -1.53, "Hf170": 2.45}, "gap_eV": {"r²SCAN+rVV10": 3.55, "HSE06-D3(BJ)": 4.46}, "dipole_e_Å": -0.14}], "positions_Å": {"the reaction's top": "Si132 7.35 8.36 15.51; O149 8.20 7.50 16.58; H150 8.75 8.18 17.38; Hf170 8.73 6.79 19.38; C171 10.79 8.37 18.30; N172 9.35 8.63 18.47; C173 9.08 10.02 18.80; H174 10.95 7.31 18.10; H175 11.20 8.91 17.44; H176 11.36 8.64 19.20; H177 9.74 10.36 19.61; H178 8.05 10.13 19.13; H179 9.24 10.67 17.94; C180 9.43 4.65 16.99; N181 9.16 5.13 18.32; C182 9.28 4.10 19.34; H183 9.16 5.43 16.27; H184 10.50 4.40 16.84; H185 8.86 3.74 16.77; H186 8.85 4.44 20.30; H187 10.32 3.81 19.53; H188 8.71 3.20 19.07; C189 9.56 8.15 21.77; N190 9.68 6.83 21.17; C191 10.35 5.92 22.07; H192 10.53 8.64 21.89; H193 9.09 8.09 22.77; H194 8.93 8.81 21.17; H195 9.77 5.79 23.00; H196 10.49 4.94 21.62; H197 11.34 6.30 22.36; C198 6.29 6.85 21.35; N199 6.79 6.84 20.00; C200 5.72 6.60 19.06; H201 7.09 7.04 22.07; H202 5.52 7.63 21.49; H203 5.82 5.89 21.62; H204 6.09 6.56 18.03; H205 5.21 5.65 19.27; H206 4.96 7.39 19.11"}}], "not_searched": ["The clean face's reaction Hf(NMe₂)₄ → HfC₈H₂₄N₄*, with new covalent bonds, with further changes of bonds wasn't searched here."], "rates": {"celsius": [150, 250, 350], "gas_pressure_Pa": 10, "log10_collisions_with_a_site_per_second": [4.1, 4.1, 4.0], "the_whole_molecule": {"vibrations": "estimated", "entropy_of_adsorption_J_per_mol_K_at_250_C_and_1_bar": -215, "desorption": {"log10_prefactor_per_second_at_250_C": 19.1, "arrhenius_activation_energy_eV_at_250_C": {"r²SCAN+rVV10": 0.69, "optB88-vdW": 0.97, "HSE06-D3(BJ)": 0.67, "ωB97M-V": 0.82}, "log10_rate_constant_per_second": {"r²SCAN+rVV10": [10.9, 12.5, "at once"], "rev-vdW-DF2": [12.5, "at once", "at once"], "optB88-vdW": [7.5, 9.8, 11.2], "HSE06-D3(BJ)": [11.1, 12.7, "at once"], "ωB97M-V": [9.4, 11.2, 12.5], "spread": [5.0, null, null]}}, "log10_share_of_sites_taken_if_it_did_not_react": {"r²SCAN+rVV10": [-6.7, -8.4, -9.5], "rev-vdW-DF2": [-8.3, -9.7, -10.5], "optB88-vdW": [-3.4, -5.7, -7.2], "HSE06-D3(BJ)": [-7.0, -8.6, -9.6], "ωB97M-V": [-5.2, -7.2, -8.4], "spread": [4.9, 4.0, 3.3]}}, "reactions": [{"equation": "N–H* + Hf(NMe₂)₄ → N–Hf(NMe₂)₃* + HNMe₂"}, {"equation": "[C₄H₁₀O₃Si]H* + Hf(NMe₂)₄ → [C₄H₁₀O₃Si]Hf(NMe₂)₃* + HNMe₂, where the inhibitor's group is in square brackets", "vibrations": "calculated and estimated", "over_its_transition_state_from_the_bound_molecule": {"log10_prefactor_per_second_at_250_C": 8.4, "arrhenius_activation_energy_eV_at_250_C": {"r²SCAN+rVV10": 0.46, "rev-vdW-DF2": 0.67, "optB88-vdW": 0.61, "HSE06-D3(BJ)": 0.67, "ωB97M-V": 0.49}, "log10_rate_constant_per_second": {"r²SCAN+rVV10": [2.8, 3.9, 4.6], "rev-vdW-DF2": [0.4, 2.0, 3.0], "optB88-vdW": [1.1, 2.5, 3.4], "HSE06-D3(BJ)": [0.4, 1.9, 3.0], "ωB97M-V": [2.6, 3.7, 4.4], "spread": [2.4, 2.0, 1.6]}}, "log10_reverse_rate_constant_per_second": {"r²SCAN+rVV10": [2.9, 5.1, 6.5], "rev-vdW-DF2": [4.7, 6.5, 7.7], "optB88-vdW": [3.8, 5.8, 7.1], "HSE06-D3(BJ)": [3.6, 5.6, 6.9], "ωB97M-V": [0.3, 3.0, 4.7], "spread": [4.4, 3.5, 3.0]}, "desorption_of_its_by_product": "at once", "log10_chance_that_a_colliding_molecule_reacts_before_it_leaves": {"r²SCAN+rVV10": [-8.0, -8.5, -8.9], "rev-vdW-DF2": [-12.0, -11.8, -11.6], "optB88-vdW": [-6.4, -7.3, -7.8], "HSE06-D3(BJ)": [-10.7, -10.7, -10.7], "ωB97M-V": [-6.8, -7.6, -8.1], "spread": [5.6, 4.5, 3.8]}, "log10_rate_per_site_per_second_if_it_were_the_only_reaction": {"r²SCAN+rVV10": [-3.9, -4.5, -4.8], "rev-vdW-DF2": [-7.9, -7.7, -7.5], "optB88-vdW": [-2.3, -3.2, -3.7], "HSE06-D3(BJ)": [-6.6, -6.7, -6.7], "ωB97M-V": [-2.7, -3.5, -4.0], "spread": [5.6, 4.5, 3.8]}}]}}, "on_the_layer_with_one_molecule_missing": {"the_layer_alone": {"room_above_the_roomiest_site_Å": 3.6, "gap_eV": {"r²SCAN+rVV10": 4.17, "HSE06-D3(BJ)": 5.08}, "band_edges_from_the_vacuum_eV": {"r²SCAN+rVV10": {"highest_filled": -5.74, "lowest_empty": -1.58}, "HSE06-D3(BJ)": {"highest_filled": -6.39, "lowest_empty": -1.31}}, "dipole_e_Å": -0.31}, "binding": {"value": {"quantity": "adsorption energy of the whole precursor, which is negative where it binds", "eV": {"r²SCAN+rVV10": -1.27, "HSE06-D3(BJ)": -1.27, "optB88-vdW": -1.67, "rev-vdW-DF2": -1.2, "ωB97M-V": -1.36}, "agreement": "The slab's 5 methods with dispersion agree on the sign, and span 0.47 eV, or 37% of r²SCAN+rVV10's value."}, "held_by": "hydrogen bonding of its N to an inhibitor's H", "shortest_distances_Å": {"its N to an inhibitor's H": 1.77}, "height_of_its_Hf_above_the_undisturbed_layer's_highest_heavy_atom_Å": -0.8, "bader_charge_of_the_bound_molecule_e": 0.08, "notes_on_the_results": {"doubts": ["The search met a form of the layer that lies 0.21 eV below the one that it was given, and its energies count from that."]}}, "reactions": [{"sort": "exchange of its NMe₂ with the face's N–H", "equation": "N–H* + Hf(NMe₂)₄ → N–Hf(NMe₂)₃* + HNMe₂"}, {"sort": "an attack at the inhibitor's own O–H", "equation": "[C₄H₁₀O₃Si]H* + Hf(NMe₂)₄ → [C₄H₁₀O₃Si]Hf(NMe₂)₃* + HNMe₂", "outcome": "DFT converged a saddle. On the way in between the inhibitors, the potential found no hump that lay above both its own top of the reaction and a level 1.1 eV under the gas.", "doubts": ["Some of these results are doubtful; see the notes after them."], "values": [{"quantity": "energy of the saddle, from the layer and the gas apart", "eV": {"r²SCAN+rVV10": -1.17, "HSE06-D3(BJ)": -1.11, "optB88-vdW": -1.49, "rev-vdW-DF2": -1.02, "ωB97M-V": -1.24}, "agreement": "The slab's 5 methods with dispersion agree on the sign, and span 0.47 eV, or 40% of r²SCAN+rVV10's value."}, {"quantity": "barrier, from the bound precursor to the saddle", "eV": {"r²SCAN+rVV10": 0.1, "HSE06-D3(BJ)": 0.16, "optB88-vdW": 0.18, "rev-vdW-DF2": 0.18, "ωB97M-V": 0.13}, "agreement": "The slab's 5 methods with dispersion span 0.08 eV, about a value near zero."}, {"quantity": "reaction energy with all the products on the surface, from the layer and the gas apart", "eV": {"r²SCAN+rVV10": -2.16, "HSE06-D3(BJ)": -2.02, "optB88-vdW": -2.4, "rev-vdW-DF2": -1.88, "ωB97M-V": -2.38}, "agreement": "The slab's 5 methods with dispersion agree on the sign, and span 0.52 eV, or 24% of r²SCAN+rVV10's value."}, {"quantity": "reaction energy with its last product in the gas, from the layer and the gas apart", "eV": {"r²SCAN+rVV10": -1.37, "HSE06-D3(BJ)": -1.38, "optB88-vdW": -1.51, "rev-vdW-DF2": -1.21, "ωB97M-V": -1.45}, "agreement": "The slab's 5 methods with dispersion agree on the sign, and span 0.30 eV, or 22% of r²SCAN+rVV10's value."}], "states": [{"state": "the reaction's top", "energy_eV": -1.17, "lengths_Å": {"H131–N156": 1.51, "Hf154–O130": 2.62, "O130–H131": 1.06, "Hf154–N156": 2.12}, "height_of_its_Hf_above_the_undisturbed_layer's_highest_heavy_atom_Å": -1.4, "bonded_neighbours_Å": {"O130": "H131 1.06, Si116 1.63, Hf154 2.62", "H131": "O130 1.06", "Hf154": "N165 2.03, N174 2.03, N183 2.04, N156 2.12, O130 2.62", "N156": "C155 1.45, C157 1.46, Hf154 2.12"}, "bader_charges_e": {"O130": -1.52, "H131": 0.59, "Hf154": 2.44, "N156": -1.27}, "gap_eV": {"r²SCAN+rVV10": 3.75, "HSE06-D3(BJ)": 4.65}, "dipole_e_Å": 0.07}, {"state": "the products on the surface", "energy_eV": -2.16, "lengths_Å": {"H131–N156": 1.03, "Hf154–O130": 2.09, "O130–H131": 2.4, "Hf154–N156": 2.38}, "height_of_its_Hf_above_the_undisturbed_layer's_highest_heavy_atom_Å": -1.8, "bonded_neighbours_Å": {"O130": "Si116 1.61, Hf154 2.09", "H131": "N156 1.03", "Hf154": "N183 2.00, N165 2.03, N174 2.13, N156 2.38, O130 2.09, C182 2.83", "N156": "H131 1.03, C157 1.47, C155 1.48, Hf154 2.38"}, "bader_charges_e": {"O130": -1.56, "H131": 0.44, "Hf154": 2.49, "N156": -1.15}, "gap_eV": {"r²SCAN+rVV10": 3.68, "HSE06-D3(BJ)": 4.6}, "dipole_e_Å": 0.08}, {"state": "the surface without what leaves", "energy_eV": -1.37, "lengths_Å": {"Hf154–O130": 1.95}, "height_of_its_Hf_above_the_undisturbed_layer's_highest_heavy_atom_Å": -2.0, "bonded_neighbours_Å": {"O130": "Si116 1.63, Hf154 1.95", "Hf154": "O130 1.95, N165 2.02, N183 2.02, N174 2.05, C182 2.74"}, "bader_charges_e": {"O130": -1.52, "Hf154": 2.47}, "gap_eV": {"r²SCAN+rVV10": 4.12, "HSE06-D3(BJ)": 4.75}, "dipole_e_Å": 0.3}], "positions_Å": {"the reaction's top": "Si116 0.29 0.95 16.10; O130 1.62 0.50 16.95; H131 1.58 -0.36 17.56; Hf154 3.68 0.10 18.52; C155 1.31 -1.89 19.47; N156 2.21 -1.42 18.44; C157 2.52 -2.44 17.44; H158 1.73 -2.74 20.02; H159 1.11 -1.09 20.18; H160 0.35 -2.22 19.05; H161 3.24 -2.07 16.71; H162 1.63 -2.74 16.88; H163 2.96 -3.35 17.89; C164 3.16 1.48 21.30; N165 3.08 1.50 19.86; C166 2.67 2.81 19.36; H167 3.48 0.49 21.65; H168 3.88 2.22 21.68; H169 2.19 1.70 21.76; H170 2.63 2.82 18.27; H171 3.36 3.60 19.68; H172 1.67 3.08 19.74; C173 4.96 -1.68 20.60; N174 5.22 -0.86 19.43; C175 6.64 -0.77 19.18; H176 3.88 -1.80 20.76; H177 5.39 -1.24 21.51; H178 5.38 -2.69 20.49; H179 6.85 -0.16 18.30; H180 7.17 -0.31 20.03; H181 7.09 -1.76 19.01; C182 4.32 0.85 15.52; N183 4.67 0.88 16.92; C184 5.58 1.97 17.23; H185 3.59 0.07 15.32; H186 3.88 1.80 15.19; H187 5.20 0.66 14.89; H188 5.71 2.07 18.32; H189 6.58 1.81 16.80; H190 5.19 2.93 16.86"}, "notes_on_the_results": {"doubts": ["Its saddle wasn't followed down to the reactants and the products.", "The search met a form of the layer that lies 0.21 eV below the one that it was given, and its energies count from that."]}}], "not_searched": ["The clean face's reaction Hf(NMe₂)₄ → HfC₈H₂₄N₄*, with new covalent bonds, with further changes of bonds wasn't searched here."], "rates": {"celsius": [150, 250, 350], "gas_pressure_Pa": 10, "log10_collisions_with_a_site_per_second": [4.1, 4.1, 4.0], "the_whole_molecule": {"vibrations": "estimated", "entropy_of_adsorption_J_per_mol_K_at_250_C_and_1_bar": -215, "desorption": {"log10_prefactor_per_second_at_250_C": 19.1, "arrhenius_activation_energy_eV_at_250_C": {"r²SCAN+rVV10": 1.16, "rev-vdW-DF2": 1.08, "optB88-vdW": 1.55, "HSE06-D3(BJ)": 1.16, "ωB97M-V": 1.25}, "log10_rate_constant_per_second": {"r²SCAN+rVV10": [5.3, 8.0, 9.7], "rev-vdW-DF2": [6.2, 8.6, 10.3], "optB88-vdW": [0.6, 4.1, 6.5], "HSE06-D3(BJ)": [5.3, 8.0, 9.7], "ωB97M-V": [4.2, 7.0, 9.0], "spread": [5.6, 4.5, 3.8]}}, "log10_share_of_sites_taken_if_it_did_not_react": {"r²SCAN+rVV10": [-1.2, -3.9, -5.7], "rev-vdW-DF2": [-2.0, -4.6, -6.3], "optB88-vdW": [0.0, -0.3, -2.5], "HSE06-D3(BJ)": [-1.2, -3.9, -5.7], "ωB97M-V": [-0.3, -3.0, -4.9], "spread": [2.0, 4.3, 3.8]}}, "reactions": [{"equation": "N–H* + Hf(NMe₂)₄ → N–Hf(NMe₂)₃* + HNMe₂"}, {"equation": "[C₄H₁₀O₃Si]H* + Hf(NMe₂)₄ → [C₄H₁₀O₃Si]Hf(NMe₂)₃* + HNMe₂, where the inhibitor's group is in square brackets", "vibrations": "calculated and estimated", "over_its_transition_state_from_the_bound_molecule": {"log10_prefactor_per_second_at_250_C": 9.5, "arrhenius_activation_energy_eV_at_250_C": {"r²SCAN+rVV10": 0.06, "rev-vdW-DF2": 0.14, "optB88-vdW": 0.14, "HSE06-D3(BJ)": 0.12, "ωB97M-V": 0.09}, "log10_rate_constant_per_second": {"r²SCAN+rVV10": [8.8, 8.9, 9.0], "rev-vdW-DF2": [7.8, 8.2, 8.4], "optB88-vdW": [7.8, 8.1, 8.4], "HSE06-D3(BJ)": [8.1, 8.4, 8.5], "ωB97M-V": [8.4, 8.6, 8.8], "spread": [1.0, 0.8, 0.6]}}, "log10_reverse_rate_constant_per_second": {"r²SCAN+rVV10": [2.7, 4.8, 6.2], "rev-vdW-DF2": [4.2, 6.0, 7.2], "optB88-vdW": [3.6, 5.5, 6.8], "HSE06-D3(BJ)": [3.7, 5.6, 6.9], "ωB97M-V": [0.9, 3.3, 5.0], "spread": [3.3, 2.7, 2.2]}, "desorption_of_its_by_product": {"log10_prefactor_per_second_at_250_C": 18.2, "arrhenius_activation_energy_eV_at_250_C": {"r²SCAN+rVV10": 0.67, "rev-vdW-DF2": 0.55, "optB88-vdW": 0.77, "ωB97M-V": 0.8}, "log10_rate_constant_per_second": {"r²SCAN+rVV10": [10.2, 11.7, 12.8], "rev-vdW-DF2": [11.6, 12.9, "at once"], "optB88-vdW": [9.0, 10.8, 12.0], "HSE06-D3(BJ)": [12.0, "at once", "at once"], "ωB97M-V": [8.6, 10.5, 11.7], "spread": [3.4, null, null]}}, "log10_chance_that_a_colliding_molecule_reacts_before_it_leaves": {"r²SCAN+rVV10": [0.0, 0.0, -0.8], "rev-vdW-DF2": [0.0, -0.6, -1.9], "optB88-vdW": [0.0, 0.0, 0.0], "HSE06-D3(BJ)": [0.0, -0.1, -1.2], "ωB97M-V": [0.0, 0.0, -0.4], "spread": [0.0, 0.6, 1.9]}, "log10_rate_per_site_per_second_if_it_were_the_only_reaction": {"r²SCAN+rVV10": [4.1, 4.0, 3.3], "rev-vdW-DF2": [4.1, 3.5, 2.1], "optB88-vdW": [4.1, 4.1, 4.0], "HSE06-D3(BJ)": [4.1, 3.9, 2.8], "ωB97M-V": [4.1, 4.1, 3.6], "spread": [0.0, 0.6, 1.9]}}]}}, "run_times": ["annealing of the layer with the learned potential PET-MAD and D3(BJ), 2 runs (153 to 169 atoms): 1,053 to 1,084 s each on 16 vCPUs (AMD EPYC, Intel Xeon).", "search for the precursor's poses on the layer with the learned potential PET-MAD and D3(BJ), 2 runs (190 to 206 atoms): 1,067 to 1,153 s each on 16 vCPUs (AMD EPYC).", "search for the precursor's reaction in the layer with the learned potential PET-MAD and D3(BJ), 5 runs (190 to 206 atoms): 3,146 to 7,041 s each on 16 vCPUs (AMD EPYC).", "r²SCAN+rVV10 relaxation of a molecule in the DFT code, with the learned potential PET-MAD choosing the steps (37 atoms): 101 s on 16 vCPUs (AMD EPYC).", "r²SCAN+rVV10 single point of a molecule in the DFT code, with a search for lower electronic states (37 atoms): 54 s on 16 vCPUs (AMD EPYC).", "r²SCAN+rVV10 relaxation, with the learned potential PET-MAD choosing the steps, 23 runs (153 to 206 atoms): 20 to 249 s each on 16 vCPUs (AMD EPYC, Intel Xeon).", "anneals by molecular dynamics, and relaxations with a learned potential, and not DFT, 5 runs (190 to 206 atoms): 171 to 222 s each on one shared H100.", "r²SCAN+rVV10 single point, with a search for lower electronic states, 16 runs (153 to 206 atoms): 51 to 326 s each on 16 vCPUs (AMD EPYC, Intel Xeon).", "r²SCAN+rVV10 held relaxation, with the learned potential PET-MAD choosing the steps (206 atoms): 141 s on 16 vCPUs (AMD EPYC).", "r²SCAN+rVV10 search for a saddle in the DFT code, with the learned potential PET-MAD choosing the steps, 5 runs (190 to 206 atoms): 110 to 253 s each on 16 vCPUs (AMD EPYC, Intel Xeon).", "r²SCAN+rVV10 relaxation of a molecule in the DFT code, with the learned potential PET-MAD choosing the steps (10 atoms): 20 s on 8 vCPUs (AMD EPYC).", "r²SCAN+rVV10 single point of a molecule in the DFT code, with a search for lower electronic states (10 atoms): 21 s on 8 vCPUs (AMD EPYC).", "rev-vdW-DF2 single point, with a search for lower electronic states, 4 runs (153 to 190 atoms): 52 to 108 s each on 16 vCPUs (AMD EPYC, Intel Xeon).", "optB88-vdW single point, with a search for lower electronic states, 4 runs (153 to 190 atoms): 36 to 104 s each on 16 vCPUs (AMD EPYC, Intel Xeon).", "HSE06-D3(BJ) single point, with a search for lower electronic states, 4 runs (153 to 190 atoms): 203 to 437 s each on 16 vCPUs (AMD EPYC, Intel Xeon).", "ωB97M-V single point, with a search for lower electronic states, 4 runs (153 to 190 atoms): 656 to 1,312 s each on 16 vCPUs (AMD EPYC, Intel Xeon).", "rev-vdW-DF2 single point of a molecule in the DFT code, with a search for lower electronic states (37 atoms): 31 s on 16 vCPUs (AMD EPYC).", "optB88-vdW single point of a molecule in the DFT code, with a search for lower electronic states (37 atoms): 23 s on 16 vCPUs (AMD EPYC).", "HSE06-D3(BJ) single point of a molecule in the DFT code, with a search for lower electronic states (37 atoms): 22 s on one H200.", "ωB97M-V single point of a molecule in the DFT code, with a search for lower electronic states (37 atoms): 55 s on one H200.", "rev-vdW-DF2 single point of a molecule in the DFT code, with a search for lower electronic states (10 atoms): 14 s on 8 vCPUs (AMD EPYC).", "optB88-vdW single point of a molecule in the DFT code, with a search for lower electronic states (10 atoms): 15 s on 8 vCPUs (AMD EPYC).", "HSE06-D3(BJ) single point of a molecule in the DFT code, with a search for lower electronic states (10 atoms): 18 s on 8 vCPUs (AMD EPYC).", "ωB97M-V single point of a molecule in the DFT code, with a search for lower electronic states (10 atoms): 42 s on 8 vCPUs (AMD EPYC).", "rev-vdW-DF2 single points on 5 structures in the DFT code, with a search for lower electronic states (206 atoms): 246 s on 16 vCPUs (AMD EPYC).", "optB88-vdW single points on 5 structures in the DFT code, with a search for lower electronic states (206 atoms): 733 s on 16 vCPUs (Intel Xeon).", "HSE06-D3(BJ) single points on 5 structures in the DFT code, with a search for lower electronic states (206 atoms): 1,268 s on 16 vCPUs (Intel Xeon).", "ωB97M-V single points on 5 structures in the DFT code, with a search for lower electronic states (206 atoms): 10,027 s on 16 vCPUs (Intel Xeon).", "r²SCAN+rVV10 force constants by finite differences in the DFT code, 9 runs (37 to 206 atoms): 90 to 2,381 s each on 16 vCPUs (AMD EPYC, Intel Xeon).", "rev-vdW-DF2 single points on 7 structures in the DFT code, with a search for lower electronic states (190 atoms): 319 s on 16 vCPUs (AMD EPYC).", "optB88-vdW single points on 7 structures in the DFT code, with a search for lower electronic states (190 atoms): 899 s on 16 vCPUs (Intel Xeon).", "HSE06-D3(BJ) single points on 7 structures in the DFT code, with a search for lower electronic states (190 atoms): 1,687 s on 16 vCPUs (AMD EPYC).", "ωB97M-V single points on 7 structures in the DFT code, with a search for lower electronic states (190 atoms): 12,311 s on 16 vCPUs (Intel Xeon)."]}